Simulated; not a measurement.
{"formula": "PdCuAgAu", "space_group": "P4mm", "property": "orbital make-up of the electronic states", "method": {"name": "r²SCAN, with Löwdin's projections of the states", "program": "our DFT code", "known_error": "In our tests on 61 crystals, our DFT code and VASP agreed within 0.05 eV on a centre and 1 point on a share nine times in ten, but another choice of orbitals often changes a share by 10 to 60% of itself, and typically moves a centre by 0.1 eV, or by 0.3 for an early metal's d and 0.7 for a metal's p."}, "notes": ["Our DFT code projects the states on free atoms' orbitals, made orthogonal by Löwdin's method, and our own script averages over energy, so counts and shares are approximate.", "A shell's centre is the mean energy of the middle 80% of its filled states, over all its element's atoms, and its marks are the means around their 10% and 90% points. Its count includes its share of the bonds, so a formally empty shell has one too.", "Energies are from the Fermi level, and states are counted down to −12 eV. A shell may have gaps between its marks, so its centre is a mean and needn't be a level. Weight in a distant band can pull a mark far out, and the centre too.", "Densities of states are of both spins, and are converged to about 5%, except beside narrow peaks and in dips. Those at the Fermi level are averaged over about 0.1 eV, so beside a steep edge they take in its tail.", "These states are calculated without spin–orbit coupling, which would split Au 5d."], "caution": "Some of these results are doubtful; see the notes after them.", "values": {"filled_shells": {"Pd 4d": {"electrons_per_atom": 9.5, "centre_eV": -2.35, "lower_mark_eV": -4.5, "upper_mark_eV": -0.8}, "Cu 3d": {"electrons_per_atom": 9.8, "centre_eV": -2.31, "lower_mark_eV": -4.1, "upper_mark_eV": -1.1}, "Ag 4d": {"electrons_per_atom": 9.9, "centre_eV": -4.43, "lower_mark_eV": -5.9, "upper_mark_eV": -2.7}, "Au 5d": {"electrons_per_atom": 9.8, "centre_eV": -4.54, "lower_mark_eV": -6.2, "upper_mark_eV": -2.3}}, "states_at_the_fermi_level_per_eV_per_atom": 0.27, "mean_states_per_eV_per_atom_in_ranges_from_the_fermi_level": {"−1.5 to 0 eV": 1.03, "−0.3 to 0 eV": 0.31, "0 to 0.3 eV": 0.25, "0 to 1.5 eV": 0.26}, "shares_at_the_fermi_level_percent": {"Pd 4d": 23, "Cu 3d": 13, "Au 5d": 5, "Ag 4d": 5, "the rest": 55}, "states_at_the_fermi_level_per_eV_per_atom_of_its_element": {"Pd 4d": 0.25, "Cu 3d": 0.14, "Ag 4d": 0.05, "Au 5d": 0.058}}, "structure": {"cell": {"a": 2.896, "c": 7.281}, "sites": [["Pd", "1a", 0, 0, 0], ["Cu", "1b", 0.5, 0.5, 0.2154], ["Ag", "1b", 0.5, 0.5, 0.7335], ["Au", "1a", 0, 0, 0.4486]], "relaxed_in": "r²SCAN", "starting_structure": "a calculated one from the Alexandria database"}, "ground_state": {"method": "r²SCAN", "program": "our DFT code", "energy_above_hull_meV_per_atom": 31, "magnetic_order": "none"}, "notes_on_the_results": {"notes": ["Within 1.5 eV of the Fermi level the density of states, per eV and atom and averaged over about 0.1 eV, is highest (2.01) at −0.95 eV. It stays above half of that from −2.68 to −0.73 eV, which reaches beyond those 1.5 eV. Within 1.5 eV of the Fermi level it is lowest (0.25) at +0.15 eV.", "The rest of the states lies in shells that aren't named, such as most elements' outer s, or in no orbital, as between the atoms. At the Fermi level it is so large that the named shells are a poor description. Most metals' empty p shells aren't projected on, so their neighbours' counts and shares take in part of that weight."]}, "run_times": {"this_property": ["Our DFT code, r²SCAN single point with density of states (4 atoms, 720 k-points, 4,761-point k-mesh for the density of states): 41 s on 4 vCPUs (AMD EPYC)."]}}